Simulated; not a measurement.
{"formula": "Rb2PbSnBr6", "space_group": "P2_1/c", "property": "relaxed structure and formation energy", "method": {"name": "r²SCAN+rVV10", "program": "dft"}, "notes": ["A learned potential took the relaxation's first steps, and DFT finished it. No distortion of lower symmetry was looked for, except any that an order of spins or orbitals brings, so the crystal may be unstable against one.", "The values with spin–orbit coupling rest on a further run, with no atom moved. All the others leave it out. In our tests on four compounds of Pb, formation energies lay 0.12 eV per atom below measured enthalpies on average without the coupling, and 0.03 below with it.", "The hull is built from a list of measured and predicted phases of these elements, in the same method. Most of those were relaxed by a learned potential and then loosely by DFT, which in a few left the potential's cell as it was.", "Without spin–orbit coupling, which lowers free atoms of Tl, Pb, Bi and Po, the cohesive energy is too high.", "A label such as Br1 counts that element's sites, in the structure's order.", "The formation energy is relative to bcc Rb, fcc Pb, grey Sn and solid Br₂.", "Our list of phases has no other structure of this formula, so none was compared.", "Without spin–orbit coupling, the gap in r²SCAN+rVV10 of a compound of Pb, Bi or Po can be far wider than the real one, as it is in PbTe and Bi₂Te₃.", "With spin–orbit coupling a gap in r²SCAN+rVV10 is usually too narrow, so it needn't be nearer the real one than the gap without."], "structure": {"cell": {"a": 7.617, "b": 8.383, "c": 13.655, "beta": 123.76}, "sites": [["Rb", "4e", 0.2874, 0.0904, 0.7506], ["Pb", "2a", 0, 0, 0], ["Sn", "2d", 0.5, 0, 0.5], ["Br", "4e", 0.1463, 0.0236, 0.2527], ["Br", "4e", 0.2324, 0.6884, 0.0512], ["Br", "4e", 0.3754, 0.1932, 0.0518]], "relaxed_in": "r²SCAN+rVV10", "before_relaxation": {"source": "a calculated one from the Alexandria database", "space_group": "P2_1/c", "cell": {"a": 7.999, "b": 8.424, "c": 14.045, "beta": 124.61}, "sites": [["Rb", "4e", 0.276, 0.0738, 0.7505], ["Pb", "2a", 0, 0, 0], ["Sn", "2d", 0.5, 0, 0.5], ["Br", "4e", 0.1514, 0.0273, 0.2527], ["Br", "4e", 0.2496, 0.6985, 0.0511], ["Br", "4e", 0.3583, 0.2033, 0.0517]]}}, "values": {"formation_energy_eV_per_atom": -1.376, "energy_above_hull_meV_per_atom": 25, "cohesive_energy_eV_per_atom": 3.09, "band_gap_eV": 1.84, "gap_is_direct": true, "least_direct_gap_eV": 1.84, "density_g_per_cm3": 4.47, "volume_Å3_per_atom": 36.25, "magnetic_order": "none", "formation_energy_with_spin_orbit_eV_per_atom": -1.344, "band_gap_with_spin_orbit_eV": 1.22, "least_direct_gap_with_spin_orbit_eV": 1.22, "dimensions_of_bonding": 3, "is_polar": false, "nearest_neighbours_Å": {"Sn–Br": 2.93, "Pb–Br": 2.99, "Rb–Br": 3.41}, "neighbours": {"Rb": "8 Br at 3.41 to 3.90 Å [1 more Br at 4.44 Å]", "Pb": "6 Br (2 at 2.99 and 4 at 3.01 Å) [PbBr₆ octahedron, angles 87 to 93°]", "Sn": "6 Br (2 at 2.93, 2 at 2.95 and 2 at 2.96 Å) [SnBr₆ octahedron, angles 87 to 93°]", "Br1": "1 Sn at 2.93 Å, 1 Pb at 2.99 Å (Sn–Br–Pb 147°) and 2 Rb at 3.41 and 3.42 Å", "Br2": "1 Sn at 2.95 Å, 1 Pb at 3.01 Å (Sn–Br–Pb 143°) and 3 Rb (1 at 3.43, 1 at 3.63 and 1 at 3.90 Å)", "Br3": "1 Sn at 2.96 Å, 1 Pb at 3.01 Å (Sn–Br–Pb 143°) and 3 Rb (1 at 3.44, 1 at 3.62 and 1 at 3.88 Å)"}, "lowest_mixture_of_other_formulas": [{"formula": "Rb3Sn2Br7", "space_group": "P2_1/c", "share_of_atoms": 0.6, "formation_energy_eV_per_atom": -1.453, "structure_is_by_analogy": true}, {"formula": "RbPb2Br5", "space_group": "I4/mcm", "share_of_atoms": 0.4, "formation_energy_eV_per_atom": -1.324, "structure_is_from": "the Materials Project"}], "energy_above_that_mixture_meV_per_atom": 25}, "notes_on_the_results": {"notes": ["Through its 6 Br, Pb shares corners with 6 Sn. Through its 6 Br, Sn shares corners with 6 Pb. That count leaves out Rb.", "No moments survive from a start with parallel spins.", "The band gap is direct, at Γ."], "on_the_method": {"known_error": "On compounds with a large volume per atom in our tests, it missed measured formation enthalpies by 0.06 eV per atom and volumes by 1.7% on average. Its competing phases and elements may have used any of our builds. Put on one zero, their energies agreed within 0.13 meV per atom in nine of ten, but about one magnetic run in fifty ended in another state."}}, "run_times": {"relaxation_and_ground_state": ["The learned potential PET-MAD, first guess at the structure, which DFT may not use (20 atoms): 12 s on 4 vCPUs (Intel Xeon).", "r²SCAN+rVV10 single point (20 atoms, 18 k-points, spin-polarised): 16 s on 16 vCPUs (Intel Xeon).", "r²SCAN+rVV10 single point (20 atoms, 12 k-points): 21 s on 4 vCPUs (Intel Xeon).", "r²SCAN+rVV10 relaxation, 2 runs (20 atoms): 9 s (18 k-points, 6 steps) and 27 s (60 k-points, 4 steps) on 16 vCPUs.", "r²SCAN+rVV10 single point with band energies, 3 runs (20 atoms, 18 k-points): from 12 s (bands at 17 k-points) to 35 s (bands at 55 k-points) on 16 vCPUs (Intel Xeon), summing to 60 s.", "r²SCAN+rVV10+SOC single point with band energies, 2 runs (20 atoms, 12 k-points): 34 s (bands at 12 k-points) and 47 s (with a search for the band edges over many further k-points) on 16 vCPUs (Intel Xeon).", "Together these used 54 vCPU-minutes."]}}